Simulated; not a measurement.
{"formula": "RuGa2", "space_group": "Fddd", "property": "relaxed structure and ground state", "method": {"name": "r²SCAN", "program": "ABINIT 10.8.3", "in_general": "The crystal is relaxed with density functional theory in ABINIT, a plane-wave PAW code, using r²SCAN, a meta-GGA functional, with spin. DFT starts from a learned potential's guess (PET-MAD or PET-OMat) where that lies near the starting structure, and from the starting structure too where the guess goes far. A few collinear magnetic orders are tried wherever a moment survives, and the relaxation keeps the starting symmetry unless such an order lowers it. All this is at 0 K, for perfectly ordered crystals, without zero-point energy, spin–orbit coupling, a Hubbard U or long-range dispersion forces. ABINIT's PAW files are the JTH set, which was made with PBE."}, "values": {"volume_Å3_per_atom": 14.04, "density_g_per_cm3": 9.48, "formation_energy_eV_per_atom": -0.44, "band_gap_eV": 0.23, "least_direct_gap_eV": 1.06, "magnetic_order": "none"}, "structure": {"origin_choice": 2, "cell": {"a": 4.73, "b": 8.195, "c": 8.694}, "sites": [["Ru", "8a", 0.125, 0.125, 0.125], ["Ga", "16f", 0.125, 0.4556, 0.125]], "relaxed_in": "r²SCAN", "starting_structure": "a calculated one from the Materials Project", "before_relaxation": {"space_group": "Fddd", "origin_choice": 2, "cell": {"a": 4.727, "b": 8.189, "c": 8.69}, "sites": [["Ru", "8a", 0.125, 0.125, 0.125], ["Ga", "16f", 0.125, 0.4559, 0.125]]}}, "notes_on_the_results": {"notes": ["Relaxed RuGa₂: space group Fddd, 6 atoms in the primitive cell, 14.04 Å³ per atom, 9.48 g/cm³", "Neighbours: Ru has 10 Ga (4 at 2.56, 2 at 2.71 and 4 at 2.74 Å) and 4 Ru at 3.21 Å. Ga has 5 Ru (2 at 2.56, 1 at 2.71 and 2 at 2.74 Å) and 5 Ga (2 at 2.58, 2 at 2.71 and 1 at 2.78 Å).", "Formation energy: −0.440 eV per atom, from hcp Ru (space group P6_3/mmc) and α-Ga (space group Cmce).", "Magnetism: no moments survive from a start with parallel spins.", "Band gap (r²SCAN): 0.23 eV, indirect, from Γ to a point near k = (0.68, 0, 0). The least direct gap is 1.06 eV, at a point near k = (0, 0, 0.56). Here k is in the reciprocal axes of the conventional cell."]}, "run_times": {"this_calculation": ["ABINIT, r²SCAN single point, 3 runs (6 atoms): from 1.8 min (63 k-points, spin-polarised, light settings) to 2.1 min (256 k-points) on 16 vCPUs (AMD EPYC), summing to 5.7 min.", "The learned potential PET-OMat, finite-difference Hessian to precondition DFT's relaxation (6 atoms): 12 s on 4 vCPUs (AMD EPYC).", "ABINIT, r²SCAN relaxation (6 atoms, 5×5×5 k-mesh, 2 steps): 2.1 min on 16 vCPUs (AMD EPYC).", "ABINIT, r²SCAN single point with band energies (6 atoms, 240 k-points, bands at 294 k-points): 3.6 min on 16 vCPUs (AMD EPYC).", "Together these used 3.1 vCPU-hours."]}}